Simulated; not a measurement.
{"formula": "CrNi6Sb", "space_group": "P4/mmm", "property": "magnetic moments under pressure", "method": {"name": "r²SCAN, from cells of slightly less and more volume with the shape and atoms relaxed, at 0 K", "program": "dft", "known_error": "In our tests of r²SCAN on three strongly magnetic metals, the net moment's fall with pressure was within 12% of the measured one in two of them, but three times too small in YFe₂, and in 29 crystals whose d ln m/d ln V was 1 or more, another meta-GGA found no magnetic order in half, and typically differed by a factor of two in the rest."}, "notes": ["The values leave out spin–orbit coupling.", "The remaining notes are on the crystal's structure and ground state.", "r²SCAN puts the magnetic metals Cr, Fe and Co too low in energy beside many of their compounds, so one that has been made can seem unstable, most of all where that element is among its competing phases.", "r²SCAN can give a metal moments that are too large, or that the real one lacks, and can choose the wrong order."], "values": {"log_moment_slope_with_log_volume": 1.45, "hydrostatic_bulk_modulus_GPa": 193}, "structure": {"cell": {"a": 3.622, "c": 7.178}, "sites": [["Cr", "1a", 0, 0, 0], ["Ni", "1c", 0.5, 0.5, 0], ["Ni", "1d", 0.5, 0.5, 0.5], ["Ni", "4i", 0, 0.5, 0.238], ["Sb", "1b", 0, 0, 0.5]], "relaxed_in": "r²SCAN", "starting_structure": "a calculated one from the Alexandria database"}, "ground_state": {"method": "r²SCAN", "program": "dft", "energy_above_hull_meV_per_atom": 36, "magnetic_order": "ferromagnetic"}, "notes_on_the_results": {"notes": ["With 2% less and more volume (steps of 0.02 in ln V), and the shape and atoms relaxed, in the same magnetic order, the pressure changes by +4.05 and −3.66 GPa, which is a bulk modulus of 193 GPa. Each 1% of volume changes a by 0.33% and c by 0.34%.", "The integral of the spin density's size, which is 0.48 μB per atom, changes by −2.72% when squeezed and by +3.07% when stretched, so d ln m/d ln V is 1.45. The net moment changes by −0.064 and +0.085 μB per formula unit."]}, "run_times": {"this_property": ["r²SCAN relaxation in a fixed cell, 7 runs (8 atoms, 968 k-points, spin-polarised): from 11 s (1 step) to 21 s (3 steps) on 16 vCPUs (AMD EPYC), summing to 1.8 min."]}}